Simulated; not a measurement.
{"series": "Core levels after adsorption of ethyl compounds, EtX, on bare C54-TiSi₂(001)", "what_changes": "the head group X", "about": "These values are gathered from the members' own records, and the series may have further members that aren't given here. A pair of members is compared in the methods that have both. The methods disagree on it if two put it in opposite orders, each by more than any stated margin, and it's otherwise too close to tell if one is within that margin. Signs are counted likewise. A percentage is null where the mean size is within the margin. Agreement between methods doesn't show that they're right.", "quantities": [{"quantity": "C 1s binding energy from the Fermi level, in eV", "methods_and_checks": ["Plane-wave PAW DFT in VASP 6.6.1, as the difference of total energies with and without a core hole, corrected on a surface for the hole's periodic images. Each functional takes the same structure, which r²SCAN+rVV10 in our DFT code relaxed, mostly from a learned potential's proposal. Each element's binding energies are tied to one measured line, so the functionals' agreement on their size shows little, and it's their changes between members that test them. The runs have a frozen core, and on our test molecules r²SCAN's 2p shifts of Al, Si, P and S were on average 6 to 7% larger than all-electron PySCF's, by up to 0.6 eV, and some metals' were off by as large a share or more. A small shift whose initial- and final-state parts nearly cancel can be off by a larger one. A member with unlike atoms of an element gives the sort that its note names. Unless the quantity names an element, that atom can be of another element from one member to the next, as the one that binds comes first. Outside metals each face has its own zero, its vacuum level, so a change of binding energy between faces includes that of their potentials, and spectra wouldn't show it as it stands. Members can differ in their site and coverage, and their own records have the known errors."], "members": [{"member": "C2H6", "note": "1s of C in C2H6, bonded to 3 H and C, and to Ti of the surface; its sort is unchecked against measurements", "r²SCAN": 285.39, "RPBE": 285.34, "PBEsol": 285.29}, {"member": "EtOH", "note": "1s of C in EtOH, bonded to 2 H, O and C; its sort is unchecked against measurements", "r²SCAN": 287.52, "RPBE": 287.37, "PBEsol": 287.32}, {"member": "EtSH", "note": "1s of C in EtSH, bonded to 2 H, C and S; its sort is unchecked against measurements", "r²SCAN": 285.77, "RPBE": 285.69, "PBEsol": 285.69}, {"member": "EtCOOH", "note": "1s of C in EtCOOH, bonded to 2 O and C, and to Si of the surface; its sort is unchecked against measurements", "r²SCAN": 287.22, "RPBE": 287.13, "PBEsol": 287.27}], "agreement": {"margin": 0.1, "all methods": {"on_each_member's_sign": {"agree": 4, "disagree": 0}, "on_each_pair's_order": {"agree": 5, "disagree": 0, "too_close_to_tell": 1}}, "RPBE against r²SCAN": {"on_each_member's_sign": {"agree": 4, "disagree": 0}, "on_each_pair's_order": {"agree": 6, "disagree": 0}, "mean_difference": -0.0925, "mean_absolute_difference_as_percent_of_the_mean_size": 0.0, "mean_absolute_difference_in_changes_between_members_as_percent_of_their_mean_size": 4.0}, "PBEsol against r²SCAN": {"on_each_member's_sign": {"agree": 4, "disagree": 0}, "on_each_pair's_order": {"agree": 5, "disagree": 0, "too_close_to_tell": 1}, "mean_difference": -0.0825, "mean_absolute_difference_as_percent_of_the_mean_size": 0.0, "mean_absolute_difference_in_changes_between_members_as_percent_of_their_mean_size": 9.8}}}, {"quantity": "shift of the named atom's line from the free molecule's, in eV", "methods_and_checks": ["Plane-wave PAW DFT in VASP 6.6.1, as the difference of total energies with and without a core hole, corrected on a surface for the hole's periodic images. Each functional takes the same structure, which r²SCAN+rVV10 in our DFT code relaxed, mostly from a learned potential's proposal. Each element's binding energies are tied to one measured line, so the functionals' agreement on their size shows little, and it's their changes between members that test them. The runs have a frozen core, and on our test molecules r²SCAN's 2p shifts of Al, Si, P and S were on average 6 to 7% larger than all-electron PySCF's, by up to 0.6 eV, and some metals' were off by as large a share or more. A small shift whose initial- and final-state parts nearly cancel can be off by a larger one. A member with unlike atoms of an element gives the sort that its note names. Unless the quantity names an element, that atom can be of another element from one member to the next, as the one that binds comes first. Outside metals each face has its own zero, its vacuum level, so a change of binding energy between faces includes that of their potentials, and spectra wouldn't show it as it stands. Members can differ in their site and coverage, and their own records have the known errors."], "members": [{"member": "C2H6", "note": "1s of C in C2H6, bonded to 3 H and C, and to Ti of the surface; counted from free C2H6's C bonded to 3 H and C; its sort is unchecked against measurements", "r²SCAN": -1.58, "RPBE": -1.71, "PBEsol": -1.63}, {"member": "EtOH", "note": "1s of O in EtOH, bonded to H and C, and to Ti of the surface; counted from free EtOH's O bonded to H and C; its sort is unchecked against measurements", "r²SCAN": -0.83, "RPBE": -1.03, "PBEsol": -0.89}, {"member": "EtSH", "note": "2p3/2 of S in EtSH, bonded to H and C, and to Ti of the surface; counted from free EtSH's S bonded to H and C; its sort is unchecked against measurements", "r²SCAN": -1.46, "RPBE": -1.62, "PBEsol": -1.5}, {"member": "EtCOOH", "note": "1s of O in EtCOOH, bonded to C, and to Si and Ti of the surface; counted from free EtCOOH's O bonded to C; its sort is unchecked against measurements", "RPBE": -2.28, "PBEsol": -2.09}]}, {"quantity": "shift from the substrate's own line, of a surface atom that the species has changed, in eV", "methods_and_checks": ["Plane-wave PAW DFT in VASP 6.6.1, as the difference of total energies with and without a core hole, corrected on a surface for the hole's periodic images. Each functional takes the same structure, which r²SCAN+rVV10 in our DFT code relaxed, mostly from a learned potential's proposal. Each element's binding energies are tied to one measured line, so the functionals' agreement on their size shows little, and it's their changes between members that test them. The runs have a frozen core, and on our test molecules r²SCAN's 2p shifts of Al, Si, P and S were on average 6 to 7% larger than all-electron PySCF's, by up to 0.6 eV, and some metals' were off by as large a share or more. A small shift whose initial- and final-state parts nearly cancel can be off by a larger one. A member with unlike atoms of an element gives the sort that its note names. Unless the quantity names an element, that atom can be of another element from one member to the next, as the one that binds comes first. Outside metals each face has its own zero, its vacuum level, so a change of binding energy between faces includes that of their potentials, and spectra wouldn't show it as it stands. Members can differ in their site and coverage, and their own records have the known errors."], "members": [{"member": "C2H6", "note": "2p3/2 of surface Ti bonded to 8 Si, and to C of the species; its sort is unchecked against measurements", "r²SCAN": 0.54, "RPBE": 0.49, "PBEsol": 0.5}, {"member": "EtOH", "note": "2p3/2 of surface Ti bonded to 8 Si, and to O of the species; its sort is unchecked against measurements", "r²SCAN": 0.72, "RPBE": 0.66, "PBEsol": 0.67}, {"member": "EtSH", "note": "2p3/2 of surface Ti bonded to 8 Si, and to S of the species; its sort is unchecked against measurements", "r²SCAN": 0.51, "RPBE": 0.47, "PBEsol": 0.47}, {"member": "EtCOOH", "note": "2p3/2 of surface Ti bonded to 8 Si, and to O of the species; its sort is unchecked against measurements", "r²SCAN": 0.55, "RPBE": 0.51, "PBEsol": 0.52}], "agreement": {"margin": 0.1, "all methods": {"on_each_member's_sign": {"agree": 4, "disagree": 0}, "on_each_pair's_order": {"agree": 3, "disagree": 0, "too_close_to_tell": 3}}, "RPBE against r²SCAN": {"on_each_member's_sign": {"agree": 4, "disagree": 0}, "on_each_pair's_order": {"agree": 3, "disagree": 0, "too_close_to_tell": 3}, "mean_difference": -0.0475, "mean_absolute_difference_as_percent_of_the_mean_size": 8.2, "mean_absolute_difference_in_changes_between_members_as_percent_of_their_mean_size": 10.9}, "PBEsol against r²SCAN": {"on_each_member's_sign": {"agree": 4, "disagree": 0}, "on_each_pair's_order": {"agree": 3, "disagree": 0, "too_close_to_tell": 3}, "mean_difference": -0.04, "mean_absolute_difference_as_percent_of_the_mean_size": 6.9, "mean_absolute_difference_in_changes_between_members_as_percent_of_their_mean_size": 9.4}}}, {"quantity": "O 1s binding energy from the Fermi level, in eV", "methods_and_checks": ["Plane-wave PAW DFT in VASP 6.6.1, as the difference of total energies with and without a core hole, corrected on a surface for the hole's periodic images. Each functional takes the same structure, which r²SCAN+rVV10 in our DFT code relaxed, mostly from a learned potential's proposal. Each element's binding energies are tied to one measured line, so the functionals' agreement on their size shows little, and it's their changes between members that test them. The runs have a frozen core, and on our test molecules r²SCAN's 2p shifts of Al, Si, P and S were on average 6 to 7% larger than all-electron PySCF's, by up to 0.6 eV, and some metals' were off by as large a share or more. A small shift whose initial- and final-state parts nearly cancel can be off by a larger one. A member with unlike atoms of an element gives the sort that its note names. Unless the quantity names an element, that atom can be of another element from one member to the next, as the one that binds comes first. Outside metals each face has its own zero, its vacuum level, so a change of binding energy between faces includes that of their potentials, and spectra wouldn't show it as it stands. Members can differ in their site and coverage, and their own records have the known errors."], "members": [{"member": "EtOH", "note": "1s of O in EtOH, bonded to H and C, and to Ti of the surface; its sort is unchecked against measurements", "r²SCAN": 534.17, "RPBE": 534.04, "PBEsol": 534.09}, {"member": "EtCOOH", "note": "1s of O in EtCOOH, bonded to C, and to Si and Ti of the surface; its sort is unchecked against measurements", "r²SCAN": 532.09, "RPBE": 532.01, "PBEsol": 532.19}], "agreement": {"margin": 0.1, "all methods": {"on_each_member's_sign": {"agree": 2, "disagree": 0}, "on_each_pair's_order": {"agree": 1, "disagree": 0}}, "RPBE against r²SCAN": {"on_each_member's_sign": {"agree": 2, "disagree": 0}, "on_each_pair's_order": {"agree": 1, "disagree": 0}, "mean_difference": -0.105, "mean_absolute_difference_as_percent_of_the_mean_size": 0.0, "mean_absolute_difference_in_changes_between_members_as_percent_of_their_mean_size": 2.4}, "PBEsol against r²SCAN": {"on_each_member's_sign": {"agree": 2, "disagree": 0}, "on_each_pair's_order": {"agree": 1, "disagree": 0}, "mean_difference": 0.01, "mean_absolute_difference_as_percent_of_the_mean_size": 0.0, "mean_absolute_difference_in_changes_between_members_as_percent_of_their_mean_size": 8.7}}}]}